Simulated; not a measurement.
{"formula": "Cu2MgSnTe4", "space_group": "I-4", "property": "phonon spectrum", "method": {"name": "harmonic phonons by finite displacements in r²SCAN+rVV10", "program": "The DFT code for the forces and phonopy 4.13 for the interpolation, with our own scripts for the force constants and sums", "known_error": "In our tests of r²SCAN on insulators without moments, the highest optical frequency at Γ, without any longitudinal shift, was typically 1.3% from the measured one (91 crystals) and the entropy at 298 K 1.2% (62), with nine in ten within about 6 and 4%, but one soft polar mode was 30% too low."}, "notes": ["The force constants are from frozen waves at 4 distinct wavevectors, on a superlattice that is at least 12 Å across.", "The band gap in r²SCAN+rVV10 is too small for Born charges, so the LO–TO splitting is left out near Γ, and the top of each band of modes may be too low. So may the highest frequency, and any gap between the bands may be too wide or not be real.", "The sums over the modes are given whether or not the crystal survives to each temperature, and leave out anharmonicity and thermal expansion.", "An instability between the calculated wavevectors could be missed, as could a weak one to a uniform strain.", "The Debye temperature is that of a Debye spectrum with the same mean frequency, and can lie far from the usual one, which rests on the sound waves.", "The dispersion's lines are in the reciprocal axes of the conventional cell, and run from Γ up to the wave that doubles the primitive cell. A point with * is interpolated, which is least sure for the lowest branches, and can make a real mode imaginary. Without the LO–TO splitting, its longitudinal modes may be too low at ζ = 0, and any interpolated point is less sure.", "Wavevectors q are in the reciprocal axes of the conventional cell.", "The values leave out spin–orbit coupling.", "The remaining notes are on the crystal's structure and ground state.", "The ground state's two gaps alone don't show whether spin–orbit coupling has inverted the bands.", "r²SCAN+rVV10 puts Cu's and Ag's filled d levels too high, so such a compound's gap is typically 0.6 to 1.1 eV too narrow, and can close.", "With spin–orbit coupling a gap in r²SCAN+rVV10 is usually too narrow, unless the bands are inverted, so it needn't be nearer the real one than the gap without."], "caution": "Some of these results are doubtful; see the notes after them.", "values": {"has_imaginary_modes": false, "highest_frequency_cm-1": 269, "optical_frequencies_at_gamma_cm-1": [50, 50, 67, 67, 67, 73, 125, 127, 140, 142, 142, 154, 165, 165, 173, 175, 175, 179, 250, 262, 262], "frequencies_at_zone_boundary_cm-1": {"q = (1/2, 1/2, 0)": [35, 36, 39, 39, 45, 46, 64, 69, 104, 110, 124, 130, 149, 149, 155, 163, 166, 174, 177, 180, 180, 250, 263, 268], "q = (1/2, 0, 1/2)": [39, 46, 49, 55, 57, 58, 71, 73, 90, 100, 118, 125, 148, 149, 156, 166, 167, 171, 174, 181, 182, 244, 266, 268], "q = (0, 0, 1)": [40, 40, 45, 45, 51, 51, 53, 57, 79, 99, 135, 140, 145, 145, 160, 165, 165, 173, 177, 177, 186, 256, 267, 267]}, "dispersion_cm-1": {"(ζ, 0, 0)": {"ζ = 0": [0, 0, 0, 50, 50, 67, 67, 67, 73, 125, 127, 140, 142, 142, 154, 165, 165, 173, 175, 175, 179, 250, 262, 262], "ζ = 1/4*": [25, 29, 44, 54, 57, 59, 61, 70, 75, 120, 121, 132, 145, 149, 151, 165, 166, 171, 175, 179, 179, 247, 264, 265], "ζ = 1/2*": [41, 45, 46, 50, 63, 64, 67, 71, 87, 107, 111, 127, 147, 150, 157, 166, 167, 171, 173, 181, 182, 245, 266, 268], "ζ = 3/4*": [43, 46, 47, 52, 54, 55, 58, 63, 86, 102, 121, 132, 146, 150, 160, 166, 166, 173, 176, 180, 182, 251, 266, 268], "ζ = 1": [40, 40, 45, 45, 51, 51, 53, 57, 79, 99, 135, 140, 145, 145, 160, 165, 165, 173, 177, 177, 186, 256, 267, 267]}, "(ζ, ζ, 0)": {"ζ = 0": [0, 0, 0, 50, 50, 67, 67, 67, 73, 125, 127, 140, 142, 142, 154, 165, 165, 173, 175, 175, 179, 250, 262, 262], "ζ = 1/8*": [17, 19, 34, 51, 56, 61, 63, 69, 74, 123, 125, 135, 144, 146, 153, 165, 166, 172, 176, 177, 179, 248, 263, 264], "ζ = 1/4*": [29, 37, 48, 52, 53, 61, 63, 67, 74, 120, 123, 129, 147, 150, 151, 165, 166, 172, 176, 178, 180, 247, 264, 266], "ζ = 3/8*": [35, 41, 43, 47, 48, 52, 57, 71, 91, 117, 124, 128, 149, 149, 154, 165, 166, 173, 177, 179, 180, 248, 264, 267], "ζ = 1/2": [35, 36, 39, 39, 45, 46, 64, 69, 104, 110, 124, 130, 149, 149, 155, 163, 166, 174, 177, 180, 180, 250, 263, 268]}, "(0, 0, ζ)": {"ζ = 0": [0, 0, 0, 50, 50, 67, 67, 67, 73, 125, 127, 140, 142, 142, 154, 165, 165, 173, 175, 175, 179, 250, 262, 262], "ζ = 1/4*": [13, 13, 24, 50, 50, 65, 65, 65, 70, 126, 128, 136, 142, 142, 157, 165, 165, 173, 176, 176, 180, 251, 263, 263], "ζ = 1/2*": [25, 25, 46, 49, 49, 59, 59, 60, 65, 121, 130, 135, 144, 144, 160, 165, 165, 173, 176, 176, 182, 253, 264, 264], "ζ = 3/4*": [35, 35, 46, 46, 54, 54, 55, 59, 68, 109, 134, 138, 145, 145, 160, 165, 165, 173, 177, 177, 185, 255, 266, 266], "ζ = 1": [40, 40, 45, 45, 51, 51, 53, 57, 79, 99, 135, 140, 145, 145, 160, 165, 165, 173, 177, 177, 186, 256, 267, 267]}}, "density_of_states": {"bin_width_cm-1": 20, "percent_of_modes": [0, 6, 19, 10, 2, 6, 7, 12, 20, 5, 0, 0, 4, 8]}, "mean_frequency_cm-1": 130, "mean_frequency_by_element_cm-1": {"Cu": 123, "Mg": 234, "Sn": 127, "Te": 109}, "debye_temperature_of_the_mean_frequency_K": 250, "widest_gap_cm-1": 58, "branch_groups": [{"branches": 21, "range_cm-1": [0, 186], "kinetic_energy_percent": {"Te": 55, "Cu": 29, "Sn": 14}}, {"branches": 1, "range_cm-1": [244, 256], "kinetic_energy_percent": {"Mg": 86, "Te": 14}}, {"branches": 2, "range_cm-1": [262, 269], "kinetic_energy_percent": {"Mg": 87, "Te": 13}}], "zero_point_energy_meV_per_atom": 24.2, "vibrational_free_energy_meV_per_atom": {"50 K": 23, "100 K": 16, "200 K": -10, "298 K": -47, "600 K": -206, "1000 K": -477}, "vibrational_entropy_J_per_K_mol_atoms": {"50 K": 7.4, "100 K": 17.5, "200 K": 32.0, "298 K": 41.3, "600 K": 58.4, "1000 K": 71.1}, "isochoric_heat_capacity_J_per_K_mol_atoms": {"50 K": 10.8, "100 K": 18.3, "200 K": 22.8, "298 K": 23.9, "600 K": 24.7, "1000 K": 24.8}, "isochoric_specific_heat_at_298_K_J_per_g_K": 0.245, "mean_on_site_force_constant_N_per_m": {"Cu": 66, "Mg": 85, "Sn": 139, "Te": 114}, "rms_displacement_along_one_axis_at_298_K_Å": {"Cu": 0.138, "Mg": 0.134, "Sn": 0.113, "Te": 0.115}, "rms_displacement_along_one_axis_at_0_K_Å": {"Cu": 0.053, "Mg": 0.062, "Sn": 0.041, "Te": 0.041}, "rms_displacement_by_axis_at_298_K_Å": {"Cu": {"c": 0.135, "perpendicular to c": 0.14}, "Mg": {"c": 0.134, "perpendicular to c": 0.133}, "Sn": {"c": 0.114, "perpendicular to c": 0.112}, "Te": {"c": 0.116, "perpendicular to c": 0.115}}}, "structure": {"cell": {"a": 6.178, "c": 12.358}, "sites": [["Cu", "2a", 0, 0, 0], ["Cu", "2c", 0, 0.5, 0.25], ["Mg", "2b", 0, 0, 0.5], ["Sn", "2d", 0, 0.5, 0.75], ["Te", "8g", 0.2196, 0.2509, 0.1233]], "relaxed_in": "r²SCAN+rVV10", "starting_structure": "a calculated one from the Open Quantum Materials Database"}, "ground_state": {"method": "r²SCAN+rVV10", "program": "dft", "energy_above_hull_meV_per_atom": 30, "magnetic_order": "none"}, "notes_on_the_results": {"notes": ["With so small a gap the electrons are smeared by 0.15 eV, as a metal's are, which can put some of them across it.", "The zone's boundary is listed only where a wave doubles the cell. The softest mode there has 62% of its kinetic energy on Te, 24% on Cu and 13% on Sn. Cu moves furthest."]}, "run_times": {"this_property": ["r²SCAN+rVV10 single point, 59 runs: from 20 s (8 atoms, 8×8×8 k-mesh) to 2.1 min (16 atoms, 256 k-points) on 16 vCPUs, summing to 70 min.", "phonopy, phonon spectrum and thermal properties from given force constants (8 atoms): 3 s on 4 vCPUs (AMD EPYC).", "phonopy, phonon density of states from given force constants (8 atoms): 2 s on 4 vCPUs (AMD EPYC).", "phonopy, phonon dispersion from given force constants (8 atoms): 2 s on 4 vCPUs (AMD EPYC).", "Together these used 19 vCPU-hours."]}}